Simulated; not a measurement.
{"formula": "Sr3Ni4Ge4", "space_group": "Immm", "property": "surface energy and work function", "of": {"face": "(0 1 0)", "termination": "Sr3Ni4Ge4, with Sr3Ni4Ge4 at 2.19 Å beneath it as cut"}, "method": {"name": "r²SCAN on a slab", "program": "dft", "known_error": "In our r²SCAN tests, work functions were 0.2 eV too low on average and up to 0.7 (37 faces of 16 crystals), and five elements' mean surface energies within 21% of measurement; compounds' are untested."}, "notes": ["The slab has no spin, so any moment that Ni would take up at the face is left out.", "The surface stress is rough: in our test on one face of a metal, it went from 0.8 to 1.9 N/m with the mesh and the thickness.", "The cut breaks 20.1 Sr–Ge (3.17 to 3.29 Å), 16.1 Sr–Ni (3.22 to 3.29 Å) and 4.0 Ni–Ge (2.44 Å) bonds per nm², for the two new faces together.", "The slab is bare and stoichiometric. A learned potential (PET-OMat) chose its cut and starting positions, from which r²SCAN relaxed it. A reconstruction may have been missed, and no other thickness was tried."], "values": {"surface_energy_J_per_m2": 1.01, "work_function_eV": 3.62, "tensile_surface_stress_averaged_over_directions_N_per_m": 0.6, "outer_atoms_move_out_from_slab_middle_A": {"Sr": -0.05, "Ni": {"least": -0.57, "greatest": 0.16}, "Ge": {"least": -0.12, "greatest": 0.3}}}, "structure": {"cell": {"a": 4.161, "b": 4.38, "c": 23.873}, "sites": [["Sr", "2a", 0, 0, 0], ["Sr", "4j", 0.5, 0, 0.149], ["Ni", "4i", 0, 0, 0.2481], ["Ni", "4j", 0.5, 0, 0.3981], ["Ge", "4i", 0, 0, 0.4473], ["Ge", "4j", 0.5, 0, 0.2968]], "relaxed_in": "r²SCAN", "starting_structure": "a calculated one from the Open Quantum Materials Database", "slab": {"atoms": 55, "thickness_A": 10.9, "surface_cell": {"a": 4.16, "b": 23.87, "gamma": 90.0}}}, "ground_state": {"method": "r²SCAN", "program": "dft", "energy_above_hull_meV_per_atom": 58, "magnetic_order": "none"}, "run_times": {"this_property": ["The learned potential PET-OMat, first guess at the structure, which DFT may not use (11 atoms): 9 s on 4 vCPUs (AMD EPYC).", "The learned potential PET-OMat, screening and relaxations of candidate slabs, 3 runs (at most 112 atoms): from 48 s (1 face) to 5.1 min (15 faces) on 16 vCPUs, summing to 6.7 min.", "r²SCAN relaxation in a fixed cell, 3 runs (18 k-points, cell with vacuum): from 46 s (55 atoms, 5 steps) to 1.7 min (44 atoms, 6 steps) on 16 vCPUs, summing to 3.7 min.", "r²SCAN single point, 6 runs: from 44 s (11 atoms, 1,170 k-points) to 2.7 min (44 atoms, 39 k-points, cell with vacuum) on 16 vCPUs, summing to 11 min.", "Together these used 5.6 vCPU-hours.", "These runs were for 3 cuts of its faces together."]}}